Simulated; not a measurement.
{"title": "On LiF(100), BFCl₂ hands one Cl to one Li atom, and leaves with one of the surface's halogen atoms", "sort": "barrier of a ligand exchange", "process": "A model of a step in thermal atomic layer etching. Materials and reagents are varied systematically, so this pair needn't be a known or workable etch.", "equation": "F* + BFCl₂ → Cl* + BF₂Cl", "notation": "A star marks what is bound to the surface. Each gas is the one written molecule, though some would condense or form dimers, as those of Al and Ga do strongly.", "surface": "LiF(100). The reacting atom is one of the top Li atoms, chosen for its low coordination. It starts with 5 F as neighbours, of which no F is terminal. Only paths that hand the ligand to that atom were searched.", "series": [{"series": "On fluorides and fluorinated surfaces, BFCl₂ hands one Cl to a metal atom, and leaves with one of the surface's halogen atoms", "what_changes": "the surface", "here": "LiF(100)"}, {"series": "On LiF(100), a reagent hands one Cl to one Li atom, and leaves with one of the surface's halogen atoms", "what_changes": "the reagent", "here": "BFCl₂"}, {"series": "On LiF(100), a compound of B hands one Cl to one Li atom, and leaves with one of the surface's halogen atoms", "what_changes": "the ligands that stay", "here": "BFCl₂"}], "method": {"slab": "The slab was cut from the crystal, at r²SCAN+rVV10's lattice, as a stoichiometric and nonpolar one whose ending the learned potential PET-MAD chose. Both its sides were relaxed in r²SCAN+rVV10 before its lowest atoms were held. For this record DFT relaxed all but the 60 held atoms of the slab's 150 (Li₇₅F₇₅), in a periodic cell of 11.58 by 11.58 Å at 118° (1.18 nm²) that is 25 Å high.", "dft": "Plane-wave PAW DFT, with a cutoff of 570 eV (around which the plane waves fade out), the Γ point alone, Gaussian smearing of 0.02 eV and a dipole correction. Each gas is one molecule in a box, at the same cutoff. Structures were converged on r²SCAN+rVV10's own forces, to 0.03 eV/Å unless a doubt says otherwise, by our optimiser, in which a learned potential only chooses the next point. Each energy is then a single point with a search for lower electronic states, magnetic ones included. The values in HSE06-D3(BJ), rev-vdW-DF2, RPBE and ωB97M-V are such single points on r²SCAN+rVV10's structures, and not those methods' own minima or saddles. RPBE has no dispersion term, so can put a state that dispersion binds, as it does a large adsorbed molecule, far too high.", "search": "Paths were searched with the potential PET-MAD (PET-MAD-S 1.6, learned from r²SCAN without spin), with D3(BJ) added. From 32 choices of reacting atoms it relaxed 204 poses with the bonds half made, tried to climb from 33 of them to saddles, and drove the bonds from 20 other starts, and found 37 paths, repeats included. The choices were of these sorts: B goes to a bridging F of the same Li atom; B goes to a bridging F that isn't bonded to that Li atom. 2 of the lowest paths were then tried in DFT. The record gives one that runs downhill from the gas if there is one, and otherwise the lowest, preferring those without side reactions. Each saddle has a negative curvature in DFT, and was followed down on both sides. A lower path, or another reaction altogether, may exist. Where a path's products lie above its saddle, it was ranked mostly by their energy in the potential. The chosen path began with the reagent's centre already on the anion, so DFT also sought the way there, by drawing that bond apart. The potential also searched for deeper bound states, from about 30 starts in which the ligand had already passed.", "zero_point_terms": "They are harmonic, from the vibrations of 8 atoms at and around the reacting bonds, with all the others held. None is given for a value whose free molecule isn't wholly among those atoms.", "warnings": "The optimiser's points go through the program's interface for dynamics, which can warn of a trajectory's energy whenever the search jumps to an unrelated structure. A real change of electronic state at a given structure shows against its single point, and is then listed as a doubt."}, "known_errors": ["This sort missed our check against the temperatures at which chlorosilanes begin to exchange Cl for F on fluoride powders, which tests only an order. Over 14 cases, the path's highest point over the free reagent in r²SCAN+rVV10 put 16 of 22 like pairs (73%) in the measured order, where the mark was 75% and chance gives 50%. No other reagent or sort of surface was tested. Si(CH₃)₄, which doesn't react, lay above SiCl₄ on 5 of the 5 fluorides that have both values, where the mark was 5 of 6. No single step's measured barrier was found.", "A search with twice the effort and another seed led DFT to a highest saddle or a product over 0.1 eV lower in 8 of 28 repeated cases (by up to 1.19 eV), and to another sort of outcome in 3. On bare oxides alone, it found a lower one in 4 of 7. A finer k-mesh changed 14 cases' energies by 0.003 eV on average (0.4% of their mean size), and by at most 0.01.", "Molecules and crystals passed our check of the changes between like cases, against measured or tabulated enthalpies, which include the vibrations that these energies lack. r²SCAN+rVV10's mean errors, with their shares of the enthalpies' mean size, were 0.17 eV (5%) for 19 sublimations of halides, 0.10 eV (9%) for 13 gaseous dimers and adducts, 0.31 eV (33%) for 9 gas reactions that each exchange two to four F for Cl (half of it from InF₃ alone) and 0.33 eV (35%) for 4 reactions that form gaseous acetylacetonates. In the first two groups its values mostly lie above the enthalpies. On r²SCAN+rVV10's structures the four shares were 4, 8, 50 and 52% in HSE06-D3(BJ); 11, 10, 39 and 46% in rev-vdW-DF2; 43, 42, 41 and 53% in RPBE; 4, 5, 35 and 24% in ωB97M-V.", "Energies are electronic ones, extrapolated to no smearing, with no zero-point, thermal or entropy terms and no spin–orbit coupling. They hold for this slab and coverage, and the slab's size wasn't varied for this case."], "doubts": ["Some of these results are doubtful; see the notes after them."], "reacting_bonds": {"site_and_mechanism": "B goes to a bridging F of the same Li atom", "bonds_to_form": ["Cl153–Li52", "B151–F122"], "bonds_to_break": ["B151–Cl153"], "bonds_free_to_break_or_stay": ["F122–Li50", "F122–Li52", "F122–Li58", "F122–Li74", "F122–Li75"]}, "outcome": "One saddle was found on the path. Off this path, a larger rise is the leaving molecule's desorption (with any later settling of the surface), after the exchange, from the most strongly bound state that a separate search found.", "values": [{"quantity": "barrier, for a later part of the step", "definition": "The energy of the saddle less that of the path's start.", "eV": {"r²SCAN+rVV10": 0.6, "HSE06-D3(BJ)": 0.56, "rev-vdW-DF2": 0.52, "RPBE": 0.27, "ωB97M-V": 0.59}, "agreement": "The slab's 4 methods with dispersion span 0.08 eV, or 13% of r²SCAN+rVV10's value.", "zero_point_term_to_add_eV": {"r²SCAN+rVV10": 0.01}}, {"quantity": "saddle's energy from the gas, for a later part of the step", "definition": "The energy of the saddle less that of the reactants apart. It's negative where the saddle lies below the gas's level.", "eV": {"r²SCAN+rVV10": -0.37, "HSE06-D3(BJ)": -0.52, "rev-vdW-DF2": -0.21, "RPBE": 0.21, "ωB97M-V": -0.34}, "agreement": "The slab's 4 methods with dispersion agree on the sign, and span 0.31 eV, or 84% of r²SCAN+rVV10's value. RPBE, without dispersion, has the opposite sign to r²SCAN+rVV10."}, {"quantity": "reverse barrier, for a part of the step", "definition": "The energy of the saddle less that of the path's end.", "eV": {"r²SCAN+rVV10": 0.33, "HSE06-D3(BJ)": 0.32, "rev-vdW-DF2": 0.27, "RPBE": 0.25, "ωB97M-V": 0.37}, "agreement": "The slab's 4 methods with dispersion span 0.10 eV, or 30% of r²SCAN+rVV10's value.", "zero_point_term_to_add_eV": {"r²SCAN+rVV10": 0.0}}, {"quantity": "adsorption energy", "definition": "The energy of the path's start less that of the reactants apart. It's negative where the gas binds. That state is a chemically bound adduct, with B151–F122 formed. Only places near the reacting sites were searched.", "eV": {"r²SCAN+rVV10": -0.97, "HSE06-D3(BJ)": -1.08, "rev-vdW-DF2": -0.73, "RPBE": -0.06, "ωB97M-V": -0.93}, "agreement": "The slab's 4 methods with dispersion agree on the sign, and span 0.35 eV, or 36% of r²SCAN+rVV10's value. RPBE, without dispersion, has the same sign as r²SCAN+rVV10."}, {"quantity": "reaction energy", "definition": "The energy of the products apart less that of the reactants apart. It's negative where the step releases energy. The surface after was relaxed from this path's end, and may not be in its lowest form.", "eV": {"r²SCAN+rVV10": -0.34, "HSE06-D3(BJ)": -0.49, "rev-vdW-DF2": -0.22, "RPBE": -0.11, "ωB97M-V": -0.39}, "agreement": "The slab's 4 methods with dispersion agree on the sign, and span 0.27 eV, or 79% of r²SCAN+rVV10's value. RPBE, without dispersion, has the same sign as r²SCAN+rVV10."}, {"quantity": "reaction energy before anything leaves", "definition": "The energy of the path's end less that of the reactants apart.", "eV": {"r²SCAN+rVV10": -0.7, "HSE06-D3(BJ)": -0.84, "rev-vdW-DF2": -0.48, "RPBE": -0.03, "ωB97M-V": -0.71}, "agreement": "The slab's 4 methods with dispersion agree on the sign, and span 0.36 eV, or 51% of r²SCAN+rVV10's value."}, {"quantity": "desorption energy of what leaves", "definition": "The energy of the products apart less that of the path's end. It includes the surface's relaxation afterwards, and no barrier to it was searched for.", "eV": {"r²SCAN+rVV10": 0.35, "HSE06-D3(BJ)": 0.35, "rev-vdW-DF2": 0.26, "RPBE": -0.07, "ωB97M-V": 0.32}, "agreement": "The slab's 4 methods with dispersion agree on the sign, and span 0.09 eV, or 26% of r²SCAN+rVV10's value. RPBE, without dispersion, has the opposite sign to r²SCAN+rVV10."}, {"quantity": "energy of the deepest bound state that a separate search found", "definition": "From the reactants apart. The potential proposed it, and DFT relaxed it. The way into it wasn't calculated. In it the exchange is done, and the molecule that is to leave is still adsorbed. It has the bonds Li52–Cl153 2.35, Li56–F152 2.02, Li58–Cl153 2.37, Li66–F122 2.01, Li74–Cl153 2.34, Li75–Cl153 2.36, F122–B151 1.37, F131–B151 1.52, B151–F152 1.37 and B151–Cl154 1.83 Å.", "eV": {"r²SCAN+rVV10": -1.27, "HSE06-D3(BJ)": -1.44, "rev-vdW-DF2": -0.89, "RPBE": -0.14, "ωB97M-V": -1.24}, "agreement": "The slab's 4 methods with dispersion agree on the sign, and span 0.55 eV, or 43% of r²SCAN+rVV10's value. RPBE, without dispersion, has the same sign as r²SCAN+rVV10."}, {"quantity": "rise from that state", "definition": "The energy of the leaving gas and the surface after the step, less that state's. It is the leaving molecule's desorption (with any later settling of the surface), after the exchange, from the most strongly bound state that a separate search found. It matters only if the molecule reaches that state. The other values count from the path's own states.", "eV": {"r²SCAN+rVV10": 0.93, "HSE06-D3(BJ)": 0.95, "rev-vdW-DF2": 0.67, "RPBE": 0.03, "ωB97M-V": 0.85}, "agreement": "The slab's 4 methods with dispersion span 0.28 eV, or 30% of r²SCAN+rVV10's value."}], "notes": ["The potential also found a route to the products apart with no saddle, whose top it puts at -0.5 eV, so the gas may be able to leave without crossing this one.", "No rate is given, since the barrier or the vibrations that were calculated don't support one."], "states": {"about": "All of these are r²SCAN+rVV10's, unless a key names another method. An atom's number is its place in the cell, and a bonded neighbour is any atom within about 1.3 times the sum of the covalent radii, which at a saddle can be a mere contact. Energies count from the surface before the step, with any arriving gas far away. An imaginary wavenumber is from DFT's curvature along a direction that the optimiser's model gave, so its size is a lower limit. Stiff vibrations are the harmonic ones above 1300 cm⁻¹, of the atoms around the reacting bonds alone. A slab's gap and edges are those of the whole thin slab at its k-points, surface states and underside included, so they aren't the material's own. Where a molecule has no bound empty level, its LUMO is a state of its box. The dipole is the whole cell's, and is positive where its positive end is on top.", "in_order": [{"state": "the surface before the step", "is": "a minimum", "lengths_Å": {"F122–Li50": 2.0, "F122–Li52": 1.99, "F122–Li58": 1.99, "F122–Li74": 1.99, "F122–Li75": 1.98}, "bonded_neighbours_Å": {"Li50": "F110 1.99, F120 1.99, F119 1.99, F112 1.99, F122 2.00, F80 2.00", "Li52": "F110 1.95, F129 1.99, F124 1.99, F122 1.99, F123 1.99", "Li58": "F112 1.95, F127 1.98, F132 1.99, F122 1.99, F129 1.99", "Li74": "F119 1.95, F135 1.98, F124 1.99, F133 1.99, F122 1.99", "Li75": "F120 1.95, F122 1.98, F132 1.98, F125 1.99, F133 1.99", "F122": "Li75 1.98, Li58 1.99, Li52 1.99, Li74 1.99, Li50 2.00"}, "bader_charges_e": {"Li50": 0.91, "Li52": 0.92, "Li58": 0.92, "Li74": 0.92, "Li75": 0.92, "F122": -0.91}, "gap_eV": {"r²SCAN+rVV10": 7.77, "HSE06-D3(BJ)": 8.75}, "band_edges_from_the_vacuum_eV": {"r²SCAN+rVV10": {"highest_filled": -8.18, "lowest_empty": -0.41}, "HSE06-D3(BJ)": {"highest_filled": -9.27, "lowest_empty": -0.53}}, "dipole_e_Å": -0.02}, {"state": "the arriving gas", "is": "a molecule of BCl₂F", "lengths_Å": {"B151–Cl153": 1.74}, "bonded_neighbours_Å": {"B151": "F152 1.31, Cl153 1.74, Cl154 1.74", "Cl153": "B151 1.74"}, "bader_charges_e": {"B151": 2.27, "Cl153": -0.72}, "homo_lumo_gap_eV": {"r²SCAN+rVV10": 6.59, "HSE06-D3(BJ)": 7.53}}, {"state": "the path's start", "is": "a minimum", "energy_eV": -0.97, "lengths_Å": {"Cl153–Li52": 3.58, "B151–F122": 1.37, "B151–Cl153": 1.84, "F122–Li50": 4.44, "F122–Li52": 4.35, "F122–Li58": 3.37, "F122–Li74": 3.37, "F122–Li75": 1.98}, "bonded_neighbours_Å": {"Li50": "F80 1.88, F120 1.95, F112 1.96, F119 1.96, F110 1.97", "Li52": "F123 1.87, F110 1.97, F124 1.98, F129 1.98, F152 2.19", "Li58": "F127 1.86, F129 1.99, F132 2.00, F112 2.04, F152 2.20, Cl153 2.68", "Li74": "F135 1.86, F124 1.99, F133 2.00, F119 2.04, F152 2.20, Cl154 2.68", "Li75": "F125 1.85, F122 1.98, F132 2.01, F133 2.01, F120 2.01, F152 2.24", "F122": "B151 1.37, Li75 1.98", "B151": "F122 1.37, F152 1.50, Cl154 1.84, Cl153 1.84", "Cl153": "B151 1.84, Li58 2.68"}, "bader_charges_e": {"Li50": 0.91, "Li52": 0.92, "Li58": 0.91, "Li74": 0.91, "Li75": 0.91, "F122": -0.87, "B151": 2.31, "Cl153": -0.74, "sum over the atoms from the gas": -0.08}, "gap_eV": {"r²SCAN+rVV10": 6.45, "HSE06-D3(BJ)": 6.99}, "dipole_e_Å": -0.65, "other_bonds_since_the_reactants": "Li52–F152, Li58–F152, Li58–Cl153, Li74–F152, Li74–Cl154 and Li75–F152 formed"}, {"state": "the saddle", "is": "a saddle", "energy_eV": -0.37, "lengths_Å": {"Cl153–Li52": 3.16, "B151–F122": 1.39, "B151–Cl153": 1.92, "F122–Li50": 4.6, "F122–Li52": 4.54, "F122–Li58": 3.53, "F122–Li74": 3.43, "F122–Li75": 1.91}, "angles_deg": {"B151–Cl153–Li52": 93, "F122–Li52–Cl153": 35, "Cl153–B151–F122": 107, "Li50–F122–B151": 89, "Li52–F122–B151": 50, "Li58–F122–B151": 81, "Li74–F122–B151": 67, "Li75–F122–B151": 123}, "imaginary_wavenumber_per_cm": 57, "bonded_neighbours_Å": {"Li50": "F80 1.85, F120 1.95, F112 1.96, F119 1.96, F110 1.96", "Li52": "F123 1.83, F129 1.98, F124 1.98, F110 2.03", "Li58": "F127 1.83, F132 1.98, F129 2.03, F112 2.08, Cl153 2.46", "Li74": "F135 1.83, F152 1.88, F133 2.00, F124 2.02, F119 2.06", "Li75": "F125 1.82, F122 1.91, F132 2.00, F133 2.01, F120 2.13", "F122": "B151 1.39, Li75 1.91", "B151": "F122 1.39, F152 1.41, Cl154 1.81, Cl153 1.92", "Cl153": "B151 1.92, Li58 2.46"}, "bader_charges_e": {"Li50": 0.91, "Li52": 0.92, "Li58": 0.91, "Li74": 0.91, "Li75": 0.91, "F122": -0.88, "B151": 2.32, "Cl153": -0.76}, "gap_eV": {"r²SCAN+rVV10": 5.68, "HSE06-D3(BJ)": 6.22}, "dipole_e_Å": -1.02, "other_bonds_since_the_reactants": "Li74–F152 formed"}, {"state": "the path's end", "is": "a minimum", "energy_eV": -0.7, "lengths_Å": {"Cl153–Li52": 2.4, "B151–F122": 1.32, "B151–Cl153": 2.86, "F122–Li50": 5.43, "F122–Li52": 5.48, "F122–Li58": 4.77, "F122–Li74": 3.83, "F122–Li75": 2.74}, "stiff_vibrations_per_cm": [1333], "bonded_neighbours_Å": {"Li50": "F80 1.90, F119 1.96, F120 1.96, F112 1.96, F110 1.97", "Li52": "F123 1.87, F110 1.99, F124 2.03, F129 2.04, Cl153 2.40", "Li58": "F127 1.87, F112 1.99, F132 2.03, F129 2.04, Cl153 2.39", "Li74": "F135 1.86, F119 2.01, F133 2.03, F124 2.04, Cl153 2.40", "Li75": "F125 1.87, F120 2.01, F133 2.03, F132 2.03, Cl153 2.41", "F122": "B151 1.32", "B151": "F152 1.32, F122 1.32, Cl154 1.74", "Cl153": "Li58 2.39, Li52 2.40, Li74 2.40, Li75 2.41"}, "bader_charges_e": {"Li50": 0.91, "Li52": 0.91, "Li58": 0.91, "Li74": 0.91, "Li75": 0.91, "F122": -0.86, "B151": 2.4, "Cl153": -0.86}, "gap_eV": {"r²SCAN+rVV10": 6.77, "HSE06-D3(BJ)": 7.31}, "dipole_e_Å": -0.38, "other_bonds_since_the_reactants": "Li58–Cl153, Li74–Cl153 and Li75–Cl153 formed"}, {"state": "the surface after the step", "is": "a minimum", "lengths_Å": {"Cl153–Li52": 2.37}, "bonded_neighbours_Å": {"Li50": "F80 1.91, F112 1.96, F119 1.96, F120 1.96, F110 1.97", "Li52": "F123 1.88, F110 2.00, F124 2.04, F129 2.04, Cl153 2.37", "Li58": "F127 1.87, F112 2.00, F132 2.04, F129 2.04, Cl153 2.37", "Li74": "F135 1.88, F119 2.00, F133 2.04, F124 2.04, Cl153 2.37", "Li75": "F125 1.88, F120 2.00, F132 2.03, F133 2.04, Cl153 2.37", "Cl153": "Li58 2.37, Li74 2.37, Li52 2.37, Li75 2.37"}, "bader_charges_e": {"Li50": 0.91, "Li52": 0.91, "Li58": 0.91, "Li74": 0.91, "Li75": 0.91, "Cl153": -0.88}, "gap_eV": {"r²SCAN+rVV10": 6.58, "HSE06-D3(BJ)": 7.13}, "band_edges_from_the_vacuum_eV": {"r²SCAN+rVV10": {"highest_filled": -7.43, "lowest_empty": -0.85}, "HSE06-D3(BJ)": {"highest_filled": -8.09, "lowest_empty": -0.96}}, "dipole_e_Å": -0.3, "other_bonds_since_the_reactants": "Li58–Cl153, Li74–Cl153 and Li75–Cl153 formed"}, {"state": "the leaving gas", "is": "a molecule of BClF₂", "lengths_Å": {"B151–F122": 1.31}, "stiff_vibrations_per_cm": [1376], "bonded_neighbours_Å": {"F122": "B151 1.31", "B151": "F122 1.31, F152 1.31, Cl154 1.74"}, "bader_charges_e": {"F122": -0.84, "B151": 2.4}, "homo_lumo_gap_eV": {"r²SCAN+rVV10": 7.86, "HSE06-D3(BJ)": 8.82}}]}, "structures": {"about": "Positions in Å of the reacting groups and the atoms that hold them, with the vacuum along +z. The minima and saddles are r²SCAN+rVV10's. The slab is periodic in its plane, so two bonded atoms may be printed a cell apart.", "the path's start": "Li50 6.82 7.50 11.86; Li52 5.72 5.67 13.98; Li58 4.96 8.59 14.06; Li74 8.66 6.37 14.05; Li75 7.94 9.37 14.02; F80 6.82 7.50 9.98; F110 5.81 5.82 12.02; F112 5.14 8.50 12.02; F119 8.49 6.49 12.02; F120 7.82 9.17 12.02; F122 7.72 8.99 15.95; F123 4.76 4.06 13.98; F124 7.48 4.77 13.95; F125 8.89 10.95 13.96; F127 3.36 9.56 13.97; F129 4.09 6.80 13.95; F132 6.12 10.22 13.96; F133 9.55 8.16 13.96; F135 10.26 5.42 13.97; B151 7.01 7.82 15.93; F152 6.82 7.50 14.48; Cl153 5.33 8.01 16.65; Cl154 7.98 6.43 16.65", "the saddle": "Li50 6.82 7.50 11.82; Li52 5.67 5.63 14.05; Li58 4.93 8.63 14.10; Li74 8.71 6.37 14.08; Li75 7.98 9.41 14.14; F80 6.81 7.50 9.97; F110 5.81 5.83 12.04; F112 5.15 8.49 12.04; F119 8.48 6.49 12.04; F120 7.82 9.16 12.03; F122 7.86 9.08 16.01; F123 4.74 4.05 13.99; F124 7.46 4.79 13.97; F125 8.90 10.97 13.96; F127 3.36 9.57 13.98; F129 4.08 6.79 13.92; F132 6.14 10.19 13.97; F133 9.55 8.18 13.94; F135 10.27 5.41 13.98; B151 7.44 7.86 16.54; F152 7.92 6.83 15.72; Cl153 5.53 7.80 16.34; Cl154 7.94 7.65 18.27", "the path's end": "Li50 6.82 7.50 11.89; Li52 5.72 5.65 14.02; Li58 4.99 8.60 14.02; Li74 8.65 6.39 14.02; Li75 7.92 9.34 14.03; F80 6.81 7.50 9.99; F110 5.81 5.82 12.03; F112 5.14 8.50 12.03; F119 8.49 6.49 12.03; F120 7.82 9.18 12.03; F122 8.98 9.25 16.55; F123 4.75 4.05 13.99; F124 7.51 4.71 13.96; F125 8.88 10.95 13.97; F127 3.38 9.56 13.99; F129 4.03 6.80 13.96; F132 6.12 10.28 13.96; F133 9.59 8.19 13.93; F135 10.25 5.43 13.97; B151 8.81 8.05 17.06; F152 9.55 7.06 16.60; Cl153 6.81 7.49 15.10; Cl154 7.85 7.83 18.50", "the deeper bound state": "Li50 6.81 7.50 11.91; Li52 5.75 5.66 14.03; Li56 3.92 2.30 14.06; Li58 4.99 8.59 14.03; Li66 0.89 1.59 14.04; Li74 8.63 6.41 14.02; Li75 7.93 9.30 14.03; F80 6.81 7.50 9.99; F110 5.80 5.82 12.03; F112 5.13 8.50 12.01; F119 8.49 6.49 12.02; F120 7.82 9.18 12.03; F122 1.19 2.07 15.97; F123 4.75 4.07 13.96; F124 7.51 4.70 13.95; F125 8.89 10.93 13.96; F127 3.37 9.56 13.97; F129 4.03 6.83 13.95; F131 2.03 3.43 14.33; F132 -0.06 0.02 13.94; F133 9.61 8.20 13.95; F135 10.22 5.46 13.97; B151 2.12 3.07 15.81; F152 3.41 2.63 15.98; Cl153 6.82 7.49 15.04; Cl154 1.72 4.59 16.73"}, "notes_on_the_results": {"doubts": ["The bond B151–F122 is already made at the path's start, so the reagent is chemically bound there. No saddle was located for that bond's forming, and in like steps that saddle is often the higher one."]}, "run_times": ["search for a molecule's low forms with the learned potential OrbMol-v2, 2 runs (4 atoms): 11 to 12 s each on 8 vCPUs (AMD EPYC).", "search for the step's paths with the learned potential PET-MAD and D3(BJ) (154 atoms): 4,717 s on 16 vCPUs (Intel Xeon).", "r²SCAN+rVV10 relaxation, with the learned potential PET-MAD choosing the steps, 9 runs (150 to 154 atoms): 24 to 186 s each on 16 vCPUs (AMD EPYC, AMD EPYC 9755, Intel Xeon).", "r²SCAN+rVV10 single point, with a search for lower electronic states, 12 runs (150 to 154 atoms): 33 to 120 s each on 16 vCPUs (AMD EPYC, Intel Xeon, Intel Xeon 6975P-C).", "r²SCAN+rVV10 relaxation of a molecule in the DFT code, with the learned potential PET-MAD choosing the steps, 3 runs (4 atoms): 17 to 24 s each on 8 vCPUs (AMD EPYC, AMD EPYC 9755).", "r²SCAN+rVV10 single point of a molecule in the DFT code, with a search for lower electronic states, 5 runs (4 atoms): 22 to 51 s each on 8 vCPUs (AMD EPYC, AMD EPYC 9755, Intel Xeon).", "r²SCAN+rVV10 search for saddles and their ends in the DFT code, with the learned potential PET-MAD choosing the steps, 2 runs (154 atoms): 541 to 718 s each on 16 vCPUs (Intel Xeon).", "rev-vdW-DF2 single point of a molecule in the DFT code, with a search for lower electronic states, 4 runs (4 atoms): 15 to 38 s each on 8 vCPUs (AMD EPYC, Intel Xeon).", "RPBE single point of a molecule in the DFT code, with a search for lower electronic states, 4 runs (4 atoms): 8 to 18 s each on 8 vCPUs (AMD EPYC, AMD EPYC 9755).", "HSE06-D3(BJ) single point of a molecule in the DFT code, with a search for lower electronic states, 4 runs (4 atoms): 16 to 87 s each on 8 vCPUs (AMD EPYC, Intel Xeon).", "ωB97M-V single point of a molecule in the DFT code, with a search for lower electronic states, 4 runs (4 atoms): 48 to 199 s each on 8 vCPUs (AMD EPYC, AMD EPYC 9755, Intel Xeon).", "rev-vdW-DF2 single point, with a search for lower electronic states, 4 runs (150 to 154 atoms): 28 to 60 s each on 16 vCPUs (AMD EPYC).", "RPBE single point, with a search for lower electronic states, 4 runs (150 to 154 atoms): 17 to 54 s each on 16 vCPUs (AMD EPYC, Intel Xeon).", "HSE06-D3(BJ) single point, with a search for lower electronic states, 2 runs (150 to 154 atoms): 14 to 15 s each on one H100.", "ωB97M-V single point, with a search for lower electronic states, 2 runs (150 to 154 atoms): 19 to 24 s each on one H100.", "rev-vdW-DF2 single points on 4 structures in the DFT code, with a search for lower electronic states (154 atoms): 138 s on 16 vCPUs (AMD EPYC).", "RPBE single points on 4 structures in the DFT code, with a search for lower electronic states (154 atoms): 141 s on 16 vCPUs (Intel Xeon).", "HSE06-D3(BJ) single points on 4 structures in the DFT code, with a search for lower electronic states (154 atoms): 48 s on one H100.", "ωB97M-V single points on 4 structures in the DFT code, with a search for lower electronic states (154 atoms): 103 s on one H100.", "r²SCAN+rVV10 force constants by finite differences in the DFT code, 5 runs (150 to 154 atoms): 200 to 707 s each on 16 vCPUs (AMD EPYC, AMD EPYC 9755, Intel Xeon).", "r²SCAN+rVV10 force constants by finite differences in the DFT code, 2 runs (4 atoms): 33 to 45 s each on 8 vCPUs (AMD EPYC, AMD EPYC 9755).", "search for bound states with the learned potential PET-MAD and D3(BJ) (154 atoms): 355 s on 16 vCPUs (AMD EPYC).", "HSE06-D3(BJ) single point, with a search for lower electronic states (150 atoms): 21 s on one H200.", "ωB97M-V single point, with a search for lower electronic states (150 atoms): 25 s on one H200.", "search for low forms with the learned potential PET-MAD and D3(BJ) (150 atoms): 1,852 s on 16 vCPUs (AMD EPYC).", "HSE06-D3(BJ) single point, with a search for lower electronic states (150 atoms): 218 s on 16 vCPUs (AMD EPYC).", "ωB97M-V single point, with a search for lower electronic states (150 atoms): 741 s on 16 vCPUs (AMD EPYC).", "r²SCAN+rVV10 relaxation of a molecule in the DFT code, with the learned potential OrbMol-v2 choosing the steps, 2 runs (4 atoms): 22 to 43 s each on 16 vCPUs (AMD EPYC, Intel Xeon)."]}